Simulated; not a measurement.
{"material": "amorphous Si₂₀S₅₃Te₂₇", "family": "infrared chalcogenide glasses", "design": {"base": "S", "second": "Te", "second_percent": 27, "third": "Si", "third_percent": 20, "fourth": null, "fourth_percent": 0}, "nominal_atomic_percent": {"S": 53.0, "Si": 20.0, "Te": 27.0}, "method": "One cell of this glass, which learned potentials quenched from the melt and DFT then relaxed. One cell's values scatter about the glass's. The melts were cooled under a load, which was chosen to bring six trial glasses near their measured densities. So fast a quench leaves more disorder than a real glass has, and the composition may really crystallise or unmix. VASP then calculated the cells in r²SCAN+rVV10 at one k-point, without spin. A cell counts as relaxed if no force is over 0.15 eV/Å. A learned potential proposes how the ions follow a strain or a field, and directions in which it slides are pinned. That can leave one cell's modulus a fifth too high. The moduli are Voigt's averages, an upper bound. Neighbours are counted within 0.4 Å of the sum of their covalent radii but not across four-membered rings, and their means are over the atoms. The mean bond length averages each kind of bond's median. The formation energy is from the elements' crystals and molecules, whose runs had their own cutoff and k-meshes, with no correction. The electrons' responses are plain r²SCAN's. The spectrum is of independent electrons on a finer mesh, with the empty bands raised by HSE06's shift. Tauc's line is fitted where α is 100,000 to 400,000 per cm. The index is at 1550 nm, from that spectrum alone. The index leaves out the defects' absorption, below the Tauc gap or under 0.25 eV in r²SCAN. A nearly gapless cell's index can be a fifth from the others'.", "check_against_measurements": {"summary": "Against measurements on chalcogenide films and glasses, this method's mean error, and its root-mean-square error in a change, were: density 3% low and 4% (32 cases, and 1 with no value); Young's modulus 14% low and 20% (32 cases); index 7% high and 11% (18 cases); dielectric constant κ 4% high and 24% (8 cases, and 2 with no value); Tauc gap 22% low and 29% (27 cases). Over amorphous materials of all sorts, they were 1% high and 2% for 50 bond lengths, and 1% high and 13% for 53 coordination numbers. Between like materials the Tauc gap did no better than predicting no change. There were too few cases to judge dielectric constant κ. No formation energy or thermal conductivity was compared.", "properties": {"density": {"bar": "met", "least_change_taken_as_resolved": "10%"}, "Young's modulus": {"bar": "missed, with an error in a change of 20%, against a bar of 13% and 44% for predicting no change", "least_change_taken_as_resolved": "22%"}, "refractive index": {"bar": "missed, with an error in a change of 11%, against a bar of 3.5% and 22% for predicting no change", "least_change_taken_as_resolved": "13%"}, "mean bond length": {"bar": "missed, with an error in a change of 2.7% among films, against a bar of 2% and 22% for predicting no change", "least_change_taken_as_resolved": "4%"}, "mean coordination number": {"bar": "missed, with an error in a change of 13% (15% among films), against a bar of 10% and 69% for predicting no change", "least_change_taken_as_resolved": "17%"}}, "failed": {"Tauc gap, between like materials": "an error in a change of 29%, against a bar of 9% and 24% for predicting no change"}}, "atoms_in_the_cell": {"S": 53, "Si": 20, "Te": 27}, "density_g_per_cm3": 3.143, "youngs_modulus_gpa": 11.562, "mean_coordination": 2.44, "mean_bond_length_angstrom": 2.28, "formation_energy_ev_per_atom": -0.336, "refractive_index": 2.401, "tauc_gap_ev": 1.163, "bulk_modulus_gpa": 11.844, "shear_modulus_gpa": 4.323, "hse06_gap_between_levels_at_gamma_ev": 1.398, "failures": ["It gave no response to a field. The electrons didn't reach self-consistency."], "structure_from_the_learned_potential": {"cubic_cell_side_angstrom": 14.367, "positions_angstrom": {"S": [[13.327, 5.683, 12.35], [2.652, 12.712, 11.685], [4.431, 14.266, 14.236], [2.052, 13.061, 4.993], [13.923, 12.48, 13.476], [9.624, 9.09, 12.922], [3.386, 1.004, 2.908], [7.814, 4.893, 1.42], [2.521, 14.031, 8.393], [12.43, 10.159, 11.075], [1.768, 3.794, 3.096], [3.435, 8.954, 0.196], [10.661, 12.639, 12.126], [5.275, 10.736, 4.421], [12.795, 8.397, 5.409], [10.4, 5.626, 5.622], [13.758, 13.423, 10.381], [6.471, 3.05, 8.771], [11.46, 10.952, 7.536], [4.56, 7.988, 6.948], [3.687, 3.222, 0.092], [14.117, 8.623, 8.369], [13.283, 11.826, 3.852], [1.451, 6.084, 0.506], [10.657, 7.884, 8.286], [9.355, 0.88, 2.657], [7.94, 13.233, 6.115], [5.361, 4.679, 6.189], [7.276, 13.987, 12.181], [11.702, 2.0, 12.799], [10.626, 13.731, 2.251], [1.298, 1.087, 12.778], [7.235, 6.526, 8.544], [0.51, 9.026, 2.221], [1.777, 9.65, 5.657], [13.782, 14.002, 6.582], [0.132, 8.916, 13.364], [8.068, 9.966, 6.947], [14.331, 0.7, 3.129], [5.094, 5.644, 13.891], [7.018, 2.431, 14.001], [1.38, 6.429, 5.985], [3.606, 7.372, 3.595], [5.155, 1.078, 6.056], [12.007, 10.554, 0.956], [8.898, 10.388, 10.076], [12.269, 7.017, 0.936], [4.035, 5.268, 9.466], [4.55, 1.483, 11.394], [1.768, 2.082, 5.983], [5.385, 3.854, 2.771], [13.462, 3.773, 0.973], [8.081, 2.42, 5.614]], "Si": [[1.509, 8.238, 0.496], [10.402, 10.579, 11.581], [5.83, 3.953, 0.652], [13.307, 8.876, 0.772], [3.535, 2.999, 2.163], [12.708, 12.174, 11.759], [0.726, 13.533, 12.052], [2.93, 7.843, 5.535], [5.793, 5.018, 8.261], [9.756, 9.826, 8.206], [12.258, 8.962, 7.393], [3.244, 0.231, 12.508], [5.855, 0.954, 13.027], [13.755, 5.705, 0.066], [7.048, 0.574, 5.196], [14.354, 13.485, 4.577], [6.25, 2.798, 6.654], [1.671, 1.812, 3.861], [0.337, 8.251, 6.337], [1.528, 0.05, 6.589]], "Te": [[5.989, 10.972, 0.391], [11.184, 2.776, 7.487], [5.774, 8.523, 3.69], [9.071, 9.248, 4.804], [10.284, 4.822, 10.246], [4.496, 12.062, 2.497], [11.147, 3.22, 0.529], [7.817, 5.872, 10.872], [3.259, 7.532, 8.982], [0.301, 2.913, 9.891], [3.44, 8.553, 11.991], [1.119, 4.981, 11.447], [9.93, 2.278, 11.232], [11.943, 2.179, 4.962], [13.287, 4.45, 8.055], [9.722, 9.811, 0.894], [7.875, 13.87, 8.447], [8.37, 6.6, 4.795], [3.899, 12.071, 7.644], [7.081, 14.225, 2.791], [11.042, 12.602, 4.412], [5.841, 12.202, 9.447], [8.07, 12.583, 14.071], [9.093, 5.628, 13.858], [6.787, 7.318, 14.256], [6.156, 8.762, 11.869], [11.705, 4.734, 3.796]]}}, "structure_relaxed_by_dft": {"cubic_cell_side_angstrom": 14.446, "positions_angstrom": {"S": [[13.341, 5.764, 12.476], [2.602, 12.891, 11.763], [4.352, 0.013, 14.327], [2.109, 13.205, 5.095], [13.97, 12.601, 13.552], [9.743, 9.225, 13.071], [3.454, 1.132, 2.955], [7.935, 4.896, 1.377], [2.496, 14.185, 8.496], [12.496, 10.292, 11.143], [1.796, 3.899, 3.145], [3.393, 9.123, 0.091], [10.688, 12.729, 12.225], [5.188, 10.722, 4.256], [12.906, 8.272, 5.529], [9.847, 5.391, 5.415], [13.774, 13.567, 10.464], [6.469, 2.867, 8.818], [11.503, 10.872, 7.57], [4.683, 7.908, 6.818], [3.675, 3.365, 0.126], [14.283, 8.695, 8.436], [13.449, 11.951, 3.944], [1.42, 6.185, 0.487], [10.824, 7.819, 8.444], [9.478, 0.875, 2.757], [7.873, 13.011, 6.229], [5.572, 4.514, 6.167], [7.125, 14.082, 12.217], [11.918, 2.078, 12.992], [10.784, 13.88, 2.226], [1.214, 1.172, 12.869], [7.321, 6.33, 8.611], [0.578, 9.134, 2.19], [1.826, 9.601, 5.667], [13.882, 14.274, 6.586], [0.073, 9.037, 13.426], [8.11, 9.771, 7.121], [0.063, 0.748, 3.159], [5.202, 5.788, 14.002], [6.982, 2.485, 14.036], [1.45, 6.396, 6.091], [3.518, 7.318, 3.531], [5.214, 0.91, 6.078], [12.12, 10.7, 1.069], [8.996, 10.368, 10.16], [12.325, 7.188, 0.951], [3.975, 5.179, 9.253], [4.468, 1.583, 11.479], [1.898, 2.167, 6.035], [5.449, 3.967, 2.744], [13.473, 3.943, 1.116], [8.206, 2.121, 5.756]], "Si": [[1.476, 8.331, 0.423], [10.475, 10.682, 11.657], [5.831, 4.023, 0.619], [13.4, 9.017, 0.8], [3.569, 3.126, 2.201], [12.749, 12.309, 11.84], [0.666, 13.691, 12.133], [2.961, 7.79, 5.522], [5.861, 4.838, 8.274], [9.858, 9.72, 8.31], [12.386, 8.914, 7.497], [3.162, 0.33, 12.596], [5.77, 1.032, 13.095], [13.777, 5.827, 0.096], [7.115, 0.333, 5.306], [0.051, 13.647, 4.639], [6.346, 2.603, 6.695], [1.735, 1.912, 3.916], [0.394, 8.223, 6.421], [1.572, 0.147, 6.652]], "Te": [[5.966, 11.162, 0.319], [11.339, 3.095, 7.314], [5.587, 8.585, 3.306], [9.134, 9.334, 4.954], [10.351, 4.575, 10.339], [4.477, 12.223, 2.466], [11.18, 3.245, 0.673], [7.888, 5.718, 10.927], [3.585, 7.553, 8.943], [0.208, 2.969, 10.014], [3.635, 8.676, 12.091], [1.046, 4.998, 11.572], [10.154, 2.044, 11.408], [12.262, 2.549, 4.814], [13.408, 4.652, 8.18], [9.833, 10.012, 0.908], [7.754, 13.668, 8.547], [8.161, 6.843, 4.501], [3.685, 12.08, 7.836], [7.237, 14.196, 2.855], [11.208, 12.716, 4.374], [5.74, 11.984, 9.507], [8.02, 12.825, 14.111], [9.331, 5.503, 13.955], [7.048, 7.317, 14.353], [6.349, 8.897, 12.073], [11.449, 4.967, 3.63]]}}, "run_times": ["melt and quench on a learned NEP in LAMMPS, and an anneal on PET-MAD-S 1.6, 6 runs (100 atoms): 1,359 to 1,423 s each on 4 vCPUs (AMD EPYC).", "r²SCAN+rVV10 relaxation in VASP, 6 runs (100 atoms): 538 to 1,885 s each on 16 vCPUs (AMD EPYC, Intel Xeon).", "r²SCAN response to a field in VASP, with no result, 2 runs: 105 to 4,987 s each on 16 vCPUs (AMD EPYC).", "r²SCAN+rVV10 elastic constants in VASP, 6 runs (100 atoms): 1,083 to 1,577 s each on 16 vCPUs (AMD EPYC, Intel Xeon).", "HSE06 levels in VASP, 4 runs (100 atoms): 154 to 1,188 s each on 16 vCPUs (Intel Xeon).", "r²SCAN optical spectrum in VASP, 4 runs (100 atoms): 511 to 912 s each on 16 vCPUs (AMD EPYC, Intel Xeon).", "r²SCAN response to a field in VASP, 2 runs (100 atoms): 2,970 to 4,806 s each on 16 vCPUs (AMD EPYC).", "r²SCAN+rVV10 force constants in VASP, 2 runs (100 atoms): 577 to 737 s each on 16 vCPUs (AMD EPYC, Intel Xeon)."]}